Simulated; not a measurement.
{"formula": "Fe4Pd15Cu", "space_group": "P4/mmm", "property": "orbital make-up of the electronic states", "method": {"name": "r²SCAN, with Löwdin's projections of the states", "program": "our DFT code", "known_error": "In our tests on 61 crystals, our DFT code and VASP agreed within 0.05 eV on a centre and 1 point on a share nine times in ten, but another choice of orbitals often changes a share by 10 to 60% of itself, and typically moves a centre by 0.1 eV, or by 0.3 for an early metal's d and 0.7 for a metal's p."}, "notes": ["Our DFT code projects the states on free atoms' orbitals, made orthogonal by Löwdin's method, and our own script averages over energy, so counts and shares are approximate.", "A shell's centre is the mean energy of the middle 80% of its filled states, over all its element's atoms, and its marks are the means around their 10% and 90% points. Its count includes its share of the bonds, so a formally empty shell has one too.", "Energies are from the Fermi level, and states are counted down to −12 eV. A shell may have gaps between its marks, so its centre is a mean and needn't be a level. Weight in a distant band can pull a mark far out, and the centre too.", "Densities of states are of both spins, and are converged to about 5%, except beside narrow peaks and in dips. Those at the Fermi level are averaged over about 0.1 eV, so beside a steep edge they take in its tail.", "The rest of the states lies in shells that aren't named, such as most elements' outer s, or in no orbital, as between the atoms. Most metals' empty p shells aren't projected on, so their neighbours' counts and shares take in part of that weight.", "The remaining notes are on the crystal's structure and ground state.", "r²SCAN puts the magnetic metals Cr, Fe and Co too low in energy beside many of their compounds, so one that has been made can seem unstable, most of all where that element is among its competing phases.", "r²SCAN can give a metal moments that are too large, or that the real one lacks, and can choose the wrong order."], "values": {"filled_shells": {"Fe 3d": {"electrons_per_atom": 6.3, "centre_eV": -4.08, "lower_mark_eV": -5.6, "upper_mark_eV": -1.3}, "Pd 4d": {"electrons_per_atom": 9.3, "centre_eV": -2.92, "lower_mark_eV": -5.0, "upper_mark_eV": -0.9}, "Cu 3d": {"electrons_per_atom": 9.8, "centre_eV": -2.11, "lower_mark_eV": -3.7, "upper_mark_eV": -1.0}}, "states_at_the_fermi_level_per_eV_per_atom": 0.63, "mean_states_per_eV_per_atom_in_ranges_from_the_fermi_level": {"−1.5 to 0 eV": 1.21, "−0.3 to 0 eV": 0.76, "0 to 0.3 eV": 0.57, "0 to 1.5 eV": 0.78}, "shares_at_the_fermi_level_percent": {"Pd 4d": 70, "Fe 3d": 13, "Cu 3d": 2, "the rest": 15}, "states_at_the_fermi_level_per_eV_per_atom_of_its_element": {"Fe 3d": 0.4, "Pd 4d": 0.59, "Cu 3d": 0.25}}, "structure": {"cell": {"a": 3.858, "c": 19.266}, "sites": [["Fe", "2g", 0, 0, 0.1969], ["Fe", "2g", 0, 0, 0.3996], ["Pd", "1c", 0.5, 0.5, 0], ["Pd", "2e", 0, 0.5, 0.5], ["Pd", "2h", 0.5, 0.5, 0.2003], ["Pd", "2h", 0.5, 0.5, 0.3999], ["Pd", "4i", 0, 0.5, 0.1008], ["Pd", "4i", 0, 0.5, 0.2999], ["Cu", "1a", 0, 0, 0]], "relaxed_in": "r²SCAN", "starting_structure": "a calculated one from the Alexandria database"}, "ground_state": {"method": "r²SCAN", "program": "our DFT code", "energy_above_hull_meV_per_atom": 18, "magnetic_order": "ferromagnetic"}, "notes_on_the_results": {"notes": ["Within 1.5 eV of the Fermi level the density of states, per eV and atom and averaged over about 0.1 eV, is highest (2.05) at the lower end of that range. Within 1.5 eV of the Fermi level it is lowest (0.27) at the upper end of that range."]}, "run_times": {"this_property": ["Our DFT code, r²SCAN single point with density of states (20 atoms, 243 k-points, 1,156-point k-mesh for the density of states, spin-polarised): 2.9 min on 16 vCPUs (Intel Xeon)."]}}